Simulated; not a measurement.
{"formula": "RbNiRhF6", "space_group": "P312", "property": "Bader charges", "method": {"name": "r²SCAN+U (U = 2.4 eV on Ni), with Bader's analysis of the density", "program": "our DFT code", "known_error": "In our tests on over 100 crystals, our DFT code's and VASP's mean charges of an element differed by 0.01 e in the median, and by about 0.3 e at most, in perchlorates, where our DFT code's match a calculation with all the electrons."}, "notes": ["A Bader charge is not an oxidation state: in a salt it's usually smaller, and in an alloy it also counts how the atoms share the space.", "Our own script averages the atoms' charges, and gives any maximum of the density on a bond between two like atoms of a non-metal or metalloid to those atoms.", "The remaining notes are on the crystal's structure and ground state.", "In our tests on five chlorides and bromides, the gap in r²SCAN with a U was up to 1.5 eV too narrow. We have tested no fluoride, whose gap may be several eV too narrow.", "r²SCAN+U can choose the wrong magnetic order, or give one to a crystal that really has none."], "caution": "The crystal's structure or ground state is in some doubt; see the notes after the results.", "structure": {"cell": {"a": 5.275, "c": 6.206}, "sites": [["Rb", "1a", 0, 0, 0], ["Ni", "1d", "1/3", "2/3", 0.5], ["Rh", "1f", "2/3", "1/3", 0.5], ["F", "6l", 0.3642, 0.0045, 0.6743]], "relaxed_in": "r²SCAN+U (U = 2.4 eV on Ni)", "starting_structure": "a calculated one from the Alexandria database"}, "values": {"mean_charges_e": {"Rb": 0.94, "Ni": 1.49, "Rh": 1.66, "F": -0.68}, "mean_basin_volumes_Å3": {"Rb": 26.6, "Ni": 9.0, "Rh": 12.1, "F": 14.8}}, "ground_state": {"method": "r²SCAN+U", "program": "our DFT code", "energy_above_hull_meV_per_atom": 5, "magnetic_order": "ferromagnetic", "kind_of_order_is_decided_in_this_method": false}, "notes_on_the_results": {"notes": ["The basins leave out 9% of the cell, where the density is under 0.001 electrons per bohr³.", "The remaining notes are on the crystal's structure and ground state.", "The magnetic order is undecided, since the lowest states are too close to rank with confidence."]}, "run_times": {"this_property": ["Our DFT code, r²SCAN+U single point with Bader charges (9 atoms, 294 k-points, spin-polarised): 59 s on 4 vCPUs (Intel Xeon)."]}}